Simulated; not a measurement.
{"formula": "C20H22N2O10", "space_group": "P-1", "property": "band gap under pressure", "method": {"name": "r²SCAN+rVV10, from cells of slightly less and more volume with the shape and atoms relaxed, at 0 K", "program": "dft", "known_error": "In our tests of r²SCAN on nine mostly stiff crystals without moments, the gap's dE/d ln V was on average 1.0 eV from the measured one and its dE/dP 7 meV per GPa, though a soft crystal's error per GPa can be many times that."}, "notes": ["Its molecules, chains or layers are only weakly bound to one another, so the modulus, and any slope per GPa, is rough.", "The remaining notes are on the crystal's structure and ground state.", "In a crystal of molecules, the gap in r²SCAN+rVV10 was typically 35 to 45% narrower than by G₀W₀ in our tests."], "caution": "Some of these results are doubtful; see the notes after them.", "structure": {"cell": {"a": 5.97, "b": 8.72, "c": 9.649, "alpha": 68.91, "beta": 79.18, "gamma": 84.53}, "sites": [["C", "2i", -0.0063, 0.3824, 0.3129], ["C", "2i", 0.0553, 0.3777, 0.5762], ["C", "2i", 0.0862, 0.5592, 0.5554], ["C", "2i", 0.0752, 0.9625, 0.0467], ["C", "2i", 0.2633, 0.8549, 1.0156], ["C", "2i", 0.2945, 0.8032, 0.8912], ["C", "2i", 0.2755, 0.2908, 0.5421], ["C", "2i", 0.3858, 0.2905, 0.9189], ["C", "2i", 0.4865, 0.7113, 0.8646], ["C", "2i", 0.4254, 0.8026, 0.1126], ["H", "2i", 0.0423, 0.6924, 0.3158], ["H", "2i", 0.0623, 0.9823, 0.1529], ["H", "2i", 0.1733, 0.8331, 0.814], ["H", "2i", 0.1776, 0.8815, 0.4931], ["H", "2i", 0.2007, 0.058, 0.3732], ["H", "2i", 0.2635, 0.5943, 0.5132], ["H", "2i", 0.2517, 0.3337, 0.8511], ["H", "2i", 0.2111, 0.3969, 0.0752], ["H", "2i", 0.5238, 0.6712, 0.7683], ["H", "2i", 0.4042, 0.8382, 0.2109], ["H", "2i", 0.4625, 0.0976, 0.6136], ["O", "2i", 0.0063, 0.2277, 0.3458], ["O", "2i", 0.0379, 0.4853, 0.1817], ["O", "2i", 0.2727, 0.948, 0.3989], ["O", "2i", 0.3025, 0.1414, 0.64], ["O", "2i", 0.4199, 0.3556, 0.433], ["N", "2i", 0.3582, 0.3318, 0.0424]], "relaxed_in": "r²SCAN+rVV10", "starting_structure": "a measured one from the Crystallography Open Database"}, "values": {"gap_slope_with_pressure_meV_per_GPa": -65.5, "gap_slope_with_log_volume_eV": 0.92, "least_direct_gap_slope_with_log_volume_eV": 0.36, "hydrostatic_bulk_modulus_GPa": 14.1}, "ground_state": {"method": "r²SCAN+rVV10", "program": "dft", "energy_above_hull_meV_per_atom": 184, "band_gap_eV": 2.16, "magnetic_order": "none"}, "notes_on_the_results": {"notes": ["With 2% less and more volume (steps of 0.02 in ln V), and the shape and atoms relaxed, the pressure changes by +0.32 and −0.24 GPa, which is a bulk modulus of 14.1 GPa. Each 1% of volume changes a by 0.13%, b by 0.72% and c by 0.38%, and the angles too.", "The r²SCAN+rVV10 gap changes by −18 meV when squeezed and by +19 meV when stretched, so dE/d ln V is 0.92 eV and dE/dP is −65.5 meV per GPa.", "The least direct gap changes by −5 meV when squeezed and by +9 meV when stretched, so its dE/d ln V is 0.36 eV and its dE/dP is −25.6 meV per GPa. The two sides differ, so that slope is rough.", "A slope of under 1 eV in the volume is within the method's error, so even its sign is unsure.", "The remaining notes are on the crystal's structure and ground state.", "The crystal's relaxation moved far from the starting structure.", "Its volume ends 9% smaller and its cell's b ends 7% shorter than in the measured structure from which it began. The calculation leaves out thermal and zero-point expansion."]}, "run_times": {"this_property": ["r²SCAN+rVV10 relaxation in a fixed cell, 11 runs (54 atoms, 96 k-points): from 15 s (1 step) to 3.2 min (7 steps) on 16 vCPUs, summing to 14 min.", "r²SCAN+rVV10 single point with band energies, 3 runs (54 atoms, 24 k-points, bands at 80 k-points): 10 s each on 16 vCPUs (AMD EPYC), summing to 30 s.", "Together these used 3.8 vCPU-hours."]}}